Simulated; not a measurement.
{"formula": "Sc3NiSn2", "space_group": "Pnma", "property": "magnetic ground state among collinear orders", "method": {"name": "r²SCAN", "program": "dft", "known_error": "On metals with no moment on V to Ni or in an f shell in our tests, it told rightly whether a magnet has a net moment or is an antiferromagnet in 4 of 7, gave moments to 7 of 18 that have no magnetic order, and made weak magnets' moments several times too large. Its competing phases and elements may have used any of our builds. Put on one zero, their energies agreed within 0.13 meV per atom in nine of ten, but about one magnetic run in fifty ended in another state."}, "notes": ["The moments are spins alone, and a site's is that within a sphere whose radius is about 0.4 of its atom's shortest bond.", "A label such as Sc2 counts that element's sites, in the structure's order.", "The values with spin–orbit coupling rest on a further run, with no atom moved and the spins started along c. All the others leave it out.", "The polarisation is averaged over about 0.1 eV.", "Moments that are too large can reverse the polarisation's sign, as they do in iron.", "In our tests r²SCAN made most magnetic metals' net moments too large, a few by over half. A weak moment can be several times too large, and even a large one may not be real."], "caution": "Some of these results are doubtful; see the notes after them.", "structure": {"cell": {"a": 11.392, "b": 4.313, "c": 10.345}, "sites": [["Sc", "4c", 0.0564, 0.25, 0.1431], ["Sc", "4c", 0.2381, 0.25, 0.7982], ["Sc", "4c", 0.3569, 0.25, 0.0678], ["Ni", "4c", 0.1116, 0.25, 0.3995], ["Sn", "4c", 0.0006, 0.25, 0.6701], ["Sn", "4c", 0.321, 0.25, 0.5002]], "relaxed_in": "r²SCAN", "starting_structure": "a calculated one from the Alexandria database"}, "values": {"magnetic_order": "ferromagnetic", "kind_of_order_is_decided_in_this_method": false, "net_moment_μB_per_formula_unit": 0.69, "magnetisation_T": 0.063, "site_moments_μB": {"Sc2": 0.17, "Sc3": 0.11, "Ni": 0.11}, "spin_polarisation_at_fermi_level_percent": 5, "with_spin_orbit": {"sizes_of_spin_moments_μB": {"Sc": {"from": 0.02, "to": 0.17}}, "net_spin_moment_μB_per_formula_unit": 0.67}, "without_it_on_the_same_k_points": {"sizes_of_spin_moments_μB": {"Sc": {"from": 0.02, "to": 0.17}}, "net_spin_moment_μB_per_formula_unit": 0.67}, "list_of_orders": [{"order": "parallel spins", "energy_meV_per_magnetic_atom": 0}, {"order": "spins opposed in half of the Ni–Ni pairs at 3.93 Å and none of the Ni–Sc2 pairs at 4.37 Å", "energy_meV_per_magnetic_atom": 0.5}, {"order": "spins opposed in all of the Ni–Ni pairs at 3.93 Å and none of the Ni–Sc2 pairs at 4.37 Å", "energy_meV_per_magnetic_atom": 1.4}]}, "ground_state": {"method": "r²SCAN", "program": "dft", "energy_above_hull_meV_per_atom": 41}, "notes_on_the_results": {"notes": ["By their coarse meshes of k-points, the list's energies can be several meV off.", "The magnetic order is undecided, since the lowest states are too close to rank with confidence. One of them has opposed spins and no net moment, and the values are for another. DFT often gives a metal weak moments that the real one lacks, so this one's may not be real.", "No state is clearly lower than this one, of those found from 12 collinear starts. The list's distances and energies, per magnetic atom, are from rougher runs with fewer k-points, on the structure relaxed from parallel spins. With the full k-points, and relaxed only where that promised a gain, the best other state lies 0.8 meV per magnetic atom higher. The list leaves out further states, from +1.8 up. One rougher run, whose opposed spins are slight within the atomic spheres, ended 3.4 meV per magnetic atom above parallel spins, and isn't counted among the other states. The atoms that count as magnetic here are 2/3 of the Sc and all of the Ni."]}}